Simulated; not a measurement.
{"formula": "NbNi4Ag", "space_group": "F-43m", "property": "optical response and colour of a metal", "method": {"name": "r²SCAN", "program": "dft", "known_error": "In our tests on 21 metals, its reflectance near 633 nm missed the measured one by 4 percentage points in the median, but by 19 to 28 in copper, TiN and AuAl₂, and in an earlier test by 38 in VN."}, "notes": ["The spectrum is that of independent particles, without local fields or spin–orbit coupling. The free electrons' damping isn't calculated, but taken as 0.1 eV. The transitions between bands are smeared by 0.1 eV, and their lifetimes, which would smooth peaks and dips, are left out.", "A reflectance is a flat surface's at normal incidence, and the colour is that of its mirror reflection in daylight. They and ε are means over polarisations. The film is free-standing and has that mean ε, and the sunlight is AM1.5G. The sphere is far smaller than the wavelength, and a value for a range is a mean over photon energy. The dip is the lowest clear local minimum from 390 to 750 nm, and its place is only rough.", "The lowest plasmon is taken as the first energy at which ε₁ rises through zero with an ε₂ under 2, or under 5 if that zero is sharp. The strongest peak of energy loss can lie far higher. Over 8 eV ε₁ often grazes zero, so the plasmon can be many eV wide, and another zero could have counted. Its energy hasn't been tested against measurement."], "structure": {"cell": {"a": 6.681}, "sites": [["Nb", "4a", 0, 0, 0], ["Ni", "16e", 0.6249, 0.6249, 0.6249], ["Ag", "4c", 0.25, 0.25, 0.25]], "relaxed_in": "r²SCAN", "starting_structure": "a calculated one from the Alexandria database"}, "values": {"unscreened_plasma_energy_of_free_electrons_eV": 2.34, "lowest_plasmon_eV": 9.08, "interband_onset_eV": null, "reflectance_percent": {"450 nm": 57, "550 nm": 57, "633 nm": 60, "650 nm": 62}, "permittivity_at_633_nm": {"ε1": -5.1, "ε2": 23}, "dip_in_reflectance": {"wavelength_nm": 550, "reflectance_percent": 57}, "interband_ε2": {"0.5 eV": 106, "0.75 eV": 95, "1 eV": 50, "1.25 eV": 53, "1.5 eV": 41, "2 eV": 22, "3 eV": 20, "5 eV": 6.7}, "plasmonic_quality_−ε1/ε2_at_633_nm": 0.22, "colour_CIELAB": {"L*": 80, "a*": 1, "b*": 0, "C*": 1}, "sunlight_absorbed_by_an_opaque_piece_percent": 36, "daylight_through_a_10_nm_film_percent": 19, "absorption_of_a_small_sphere_in_water_um2_per_um3": {"400 to 700 nm": 12, "700 to 1350 nm": 3.4}, "mean_interband_ε2_from_800_to_2500_nm": 69}, "ground_state": {"method": "r²SCAN", "program": "dft", "energy_above_hull_meV_per_atom": 70, "magnetic_order": "none"}, "notes_on_the_results": {"notes": ["The mean ε₁ first rises through zero at 0.14 eV, but with an ε₂ of 275 that is too damped to count as a plasmon. The lowest zero that is sharp, or has little loss, is the plasmon at 9.08 eV.", "The mean ε₂ of the transitions between bands is already over 1 at 0.3 eV, the lowest energy that is looked at, so no onset is given. A clear window, in which it stays under 1 just above the plasmon, is looked for only where the plasmon lies under 5 eV.", "The absorption of a small sphere of it in water has no strong, clear peak between 0.5 and 5 eV, but rises to 74 μm² per μm³ by 5 eV. The sphere's plasmon needs ε₁ near −3.5 and a small ε₂."]}, "run_times": {"this_property": ["r²SCAN single point with independent-particle optics (6 atoms, 9×9×9 k-mesh, 103 bands, k·p interpolation between the k-points): 34 s on 4 vCPUs (AMD EPYC)."]}}